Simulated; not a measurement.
{"formula": "LaY2In", "space_group": "P4/mmm", "property": "a calculation that gave no result", "of": {"calculation": "magnetocrystalline anisotropy", "settings": {"functional": "r2SCAN", "self-consistent": false}}, "method": {"name": "magnetocrystalline anisotropy, for the crystal as relaxed in r²SCAN", "program": "dft"}, "caution": "The crystal's structure or ground state is in some doubt; see the notes after the results.", "structure": {"cell": {"a": 3.744, "c": 8.914}, "sites": [["La", "1a", 0, 0, 0], ["Y", "2h", 0.5, 0.5, 0.2857], ["In", "1b", 0, 0, 0.5]], "relaxed_in": "r²SCAN", "starting_structure": "a calculated one from the Alexandria database"}, "ground_state": {"method": "r²SCAN", "program": "dft", "energy_above_hull_meV_per_atom": 47, "magnetic_order": "antiferromagnetic"}, "notes_on_the_results": {"notes": ["The anisotropy is not settled, since the spins' response to spin–orbit coupling could not be solved.", "The remaining notes are on the crystal's structure and ground state.", "DFT often gives a metal weak moments that the real one lacks, so this one's may not be real."]}, "run_times": {"this_calculation": ["r²SCAN single point with force-theorem magnetic anisotropy, stopped by an error, 2 runs (4 atoms, 432 k-points, spin-polarised): 32 to 53 s each on 16 vCPUs (AMD EPYC)."]}}